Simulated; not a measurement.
{"formula": "Sm2Co3Ge5", "space_group": "Ibam", "property": "magnetic ground state among collinear orders", "method": {"name": "r²SCAN", "program": "our DFT code", "known_error": "On metals of V to Ni other than oxides and halides in our tests, it told rightly whether a magnet has a net moment or is an antiferromagnet in 82 of 96, made strong magnets' net moments 14% too large on average, and gave moments to 13 of 22 that have no magnetic order. Its competing phases and elements may have used any of our builds. Put on one zero, their energies agreed within 0.13 meV per atom in nine of ten, but about one magnetic run in fifty ended in another state."}, "notes": ["The moments are spins alone, and a site's is that within a sphere whose radius is about 0.4 of its atom's shortest bond.", "A label such as Co1 counts that element's sites, in the structure's order.", "Moments that are too large can reverse the polarisation's sign, as they do in iron.", "Sm is calculated as trivalent, with its 4f electrons held in the core, so their moment and levels are left out. Its PAW file is pslibrary's, regenerated with an added f projector that was set by agreement with VASP.", "In our tests r²SCAN made most magnetic metals' net moments too large, a few by over half. A weak moment can be several times too large, and even a large one may not be real."], "caution": "Some of these results are doubtful; see the notes after them.", "values": {"magnetic_order_without_4f_moments": "ferromagnetic", "kind_of_order_is_decided_in_this_method": false, "net_moment_without_4f_moments_μB_per_formula_unit": 0.92, "magnetisation_without_4f_moments_T": 0.065, "site_moments_without_4f_moments_μB": {"Co1": 1.02, "Co2": 0.04}, "spin_polarisation_at_fermi_level_percent_without_4f_moments": -12, "list_of_orders": [{"order": "parallel spins", "energy_meV_per_magnetic_atom": 0}, {"order": "spins opposed in none of the Co1–Co1 pairs at 2.92 Å and half at 7.59 Å", "energy_meV_per_magnetic_atom": 4.8}, {"order": "spins opposed in none of the Co1–Co1 pairs at 2.92 Å and 3/4 at 7.59 Å", "energy_meV_per_magnetic_atom": 11.0}, {"order": "spins opposed in none of the Co1–Co1 pairs at 2.92 Å and all at 7.59 Å", "energy_meV_per_magnetic_atom": 20}, {"order": "spins opposed in all of the Co1–Co1 pairs at 2.92 Å and none at 7.59 Å", "energy_meV_per_magnetic_atom": 63}]}, "structure": {"cell": {"a": 9.666, "b": 11.714, "c": 5.836}, "sites": [["Sm", "8j", 0.2366, 0.3658, 0], ["Co", "4a", 0, 0, 0.25], ["Co", "8j", 0.1066, 0.6375, 0], ["Ge", "4b", 0.5, 0, 0.25], ["Ge", "8g", 0, 0.2321, 0.25], ["Ge", "8j", 0.1599, 0.097, 0]], "relaxed_in": "r²SCAN", "starting_structure": "a calculated one from the Materials Project"}, "ground_state": {"method": "r²SCAN", "program": "our DFT code", "energy_above_hull_meV_per_atom": 0}, "notes_on_the_results": {"notes": ["By their coarse meshes of k-points, the list's energies can be several meV off.", "The polarisation is averaged over about 0.1 eV, and is negative since it favours the minority spin.", "The crystal's relaxation began in space group C2/c with 20 atoms in the primitive cell, and ended within 0.03 Å of the higher symmetry of space group Ibam.", "The magnetic order is undecided, since the lowest states are too close to rank with confidence. One of them has opposed spins and no net moment, and the values are for another.", "This is the lowest state found from nine collinear starts. The list's distances and energies, per magnetic atom, are from rougher runs with fewer k-points, on the structure relaxed from parallel spins. With the two compared states relaxed and with the full k-points, the best other state lies 3.6 meV per magnetic atom higher. The list leaves out further states, from +38 up. The atoms that count as magnetic here are 1/3 of the Co."]}}